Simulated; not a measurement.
{"formula": "Ag3Ni2PtO6", "space_group": "C2/m", "property": "magnetic ground state among collinear orders", "method": {"name": "r²SCAN+U (U = 2.4 eV on Ni)", "program": "dft", "known_error": "On oxides and halides with a U in our tests, it told rightly whether a magnet has a net moment or is an antiferromagnet in 158 of 184, missed measured ordered moments by 0.3 μB on average, and gave an order to 10 of 11 that really have none. Its competing phases and elements may have used any of our builds. Put on one zero, their energies agreed within 0.13 meV per atom in nine of ten, but about one magnetic run in fifty ended in another state."}, "notes": ["The moments are spins alone, and a site's is that within a sphere whose radius is about 0.4 of its atom's shortest bond.", "A label such as Ag1 counts that element's sites, in the structure's order.", "The values with spin–orbit coupling rest on a further run, with no atom moved and the spins started along c. All the others leave it out.", "The polarisation is averaged over about 0.1 eV."], "caution": "Some of these results are doubtful; see the notes after them.", "structure": {"cell": {"a": 5.262, "b": 9.103, "c": 6.412, "beta": 105.9}, "sites": [["Ag", "2a", 0, 0, 0], ["Ag", "4g", 0, 0.3372, 0], ["Ni", "4h", 0, 0.1669, 0.5], ["Pt", "2d", 0, 0.5, 0.5], ["O", "4i", 0.1164, 0, 0.336], ["O", "8j", 0.1092, 0.335, 0.3354]], "relaxed_in": "r²SCAN+U (U = 2.4 eV on Ni)", "starting_structure": "a guess, made by putting other elements into another crystal's structure, and relaxing or resizing it with learned potentials"}, "values": {"magnetic_order": "ferromagnetic", "kind_of_order_is_decided_in_this_method": true, "net_moment_μB_per_formula_unit": 3.0, "magnetisation_T": 0.24, "site_moments_μB": {"Ag1": -0.06, "Ag2": -0.05, "Ni": 1.57, "Pt": -0.08}, "spin_polarisation_at_fermi_level_percent": 100, "whole_band_gap_of_the_insulating_spin_eV": 1.97, "with_spin_orbit": {"sizes_of_spin_moments_μB": {"Ni": 1.57}, "net_spin_moment_μB_per_formula_unit": 3.02}, "without_it_on_the_same_k_points": {"sizes_of_spin_moments_μB": {"Ni": 1.57}, "net_spin_moment_μB_per_formula_unit": 3.0}, "list_of_orders": [{"order": "parallel spins", "energy_meV_per_magnetic_atom": 0}, {"order": "spins opposed in 2/3 of the Ni–Ni pairs at 3.04 Å and half at 6.41 Å", "energy_meV_per_magnetic_atom": 6.1}, {"order": "spins opposed in none of the Ni–Ni pairs at 3.04 Å and all at 6.41 Å", "energy_meV_per_magnetic_atom": 15.1}, {"order": "spins opposed in all of the Ni–Ni pairs at 3.04 Å and half at 6.41 Å", "energy_meV_per_magnetic_atom": 18.0}]}, "ground_state": {"method": "r²SCAN+U", "program": "dft", "energy_above_hull_meV_per_atom": 0}, "notes_on_the_results": {"notes": ["By their coarse meshes of k-points, the list's energies can be several meV off.", "This is the lowest state found from 15 collinear starts. The list's distances and energies, per Ni, are from rougher runs with fewer k-points, on the structure relaxed from parallel spins. With the two compared states relaxed and with the full k-points, the best other state lies 6.1 meV per Ni higher. The list leaves out further states, from +27 up.", "The electrons with a U may settle in several states, and this is the lowest that a search found in this cell.", "The ground state's Fermi level lies about 0.5 eV below a gap of about 1.3 eV, with 1 hole between them for every 12 atoms. It is a half-metal, with its gap in the minority spin.", "The crystal comes out as a metal with its U, which suits insulators: a U favours moments, and an order of charges or orbitals that would open a gap can be missed."]}}